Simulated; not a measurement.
{"formula": "Sc5Ag4Au", "space_group": "P4/mmm", "property": "Bader charges", "method": {"name": "r²SCAN, with Bader's analysis of the density", "program": "our DFT code", "known_error": "In our tests on over 100 crystals, our DFT code's and VASP's mean charges of an element differed by 0.01 e in the median, and by about 0.3 e at most, in perchlorates, where our DFT code's match a calculation with all the electrons."}, "notes": ["Sites are numbered by element in the order of the structure's list, and are given only where an element's atoms differ by 0.05 e or more.", "A Bader charge is not an oxidation state: in a salt it's usually smaller, and in an alloy it also counts how the atoms share the space.", "Our own script averages the atoms' charges, and gives any maximum of the density on a bond between two like atoms of a non-metal or metalloid to those atoms.", "Electrons between the atoms, as in an electride, count as an atom's unless the density has a maximum there.", "The values leave out spin–orbit coupling."], "structure": {"cell": {"a": 3.41, "c": 17.041}, "sites": [["Sc", "1a", 0, 0, 0], ["Sc", "2g", 0, 0, 0.2011], ["Sc", "2g", 0, 0, 0.4027], ["Ag", "2h", 0.5, 0.5, 0.1], ["Ag", "2h", 0.5, 0.5, 0.3011], ["Au", "1d", 0.5, 0.5, 0.5]], "relaxed_in": "r²SCAN", "starting_structure": "a calculated one from the Alexandria database"}, "values": {"mean_charges_e": {"Sc": 1.57, "Ag": -1.52, "Au": -1.79}, "charges_of_unlike_sites_e": {"Sc1": 1.55, "Sc2": 1.55, "Sc3": 1.61, "Ag1": -1.54, "Ag2": -1.49}, "mean_basin_volumes_Å3": {"Sc": 11.9, "Ag": 27.5, "Au": 28.7}}, "ground_state": {"method": "r²SCAN", "program": "our DFT code", "energy_above_hull_meV_per_atom": 20, "magnetic_order": "none"}, "run_times": {"this_property": ["Our DFT code, r²SCAN single point with Bader charges (10 atoms, 400 k-points): 43 s on 4 vCPUs (AMD EPYC)."]}}